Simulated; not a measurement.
{"formula": "C23H22O5", "space_group": "P1", "property": "orbital make-up of the electronic states", "method": {"name": "r²SCAN+rVV10, with Löwdin's projections of the states", "program": "our DFT code", "known_error": "In our tests on 61 crystals, our DFT code and VASP agreed within 0.05 eV on a centre and 1 point on a share nine times in ten, but another choice of orbitals often changes a share by 10 to 60% of itself, and typically moves a centre by 0.1 eV, or by 0.3 for an early metal's d and 0.7 for a metal's p."}, "notes": ["Our DFT code projects the states on free atoms' orbitals, made orthogonal by Löwdin's method, and our own script averages over energy, so counts and shares are approximate.", "A shell's centre is the mean energy of the middle 80% of its filled states, over all its element's atoms, and its marks are the means around their 10% and 90% points. Its count includes its share of the bonds, so a formally empty shell has one too.", "What a shell has below the lowest energy that is counted, as in the 2s bands of N, O and F, is left out, so its count can be short.", "Energies are from the valence-band top, and states are counted down to −12 eV. A shell may have gaps between its marks, so its centre is a mean and needn't be a level. Weight in a distant band can pull a mark far out, and the centre too.", "The shares of the highest filled and the lowest empty state are means over any states that are degenerate with them. Those within 0.3 eV can differ, since a flatter band nearby can outweigh that state.", "The rest of the states lies in shells that aren't named, such as most elements' outer s, or in no orbital, as between the atoms.", "The remaining notes are on the crystal's structure and ground state.", "In a crystal of molecules, the gap in r²SCAN+rVV10 was typically 35 to 45% narrower than by G₀W₀ in our tests."], "values": {"filled_shells": {"C 2p": {"electrons_per_atom": 2.8, "centre_eV": -4.89, "lower_mark_eV": -9.3, "upper_mark_eV": -1.4}, "H 1s": {"electrons_per_atom": 0.7, "centre_eV": -5.35, "lower_mark_eV": -9.9, "upper_mark_eV": -2.5}, "O 2p": {"electrons_per_atom": 4.5, "centre_eV": -4.04, "lower_mark_eV": -8.4, "upper_mark_eV": -0.8}}, "shares_within_0.3_eV_of_the_valence_band_top_percent": {"C 2p": 71, "O 2p": 26, "H 1s": 2, "the rest": 2}, "shares_within_0.3_eV_of_the_conduction_band_bottom_percent": {"C 2p": 79, "O 2p": 16, "H 1s": 1, "the rest": 3}, "shares_of_the_highest_filled_state_percent": {"C 2p": 79, "O 2p": 19, "H 1s": 1, "the rest": 1}, "shares_of_the_lowest_empty_state_percent": {"C 2p": 79, "O 2p": 16, "H 1s": 1, "the rest": 4}}, "structure": {"cell": {"a": 7.644, "b": 8.093, "c": 7.914, "alpha": 70.4, "beta": 78.35, "gamma": 74.2}, "sites": [["C", "1a", 0, 0, 0], ["C", "1a", -0.0049, 0.0678, 0.5513], ["C", "1a", 0.0286, 0.3684, 0.387], ["C", "1a", 0.046, 0.6742, 0.2863], ["C", "1a", 0.091, 0.1987, 0.5094], ["C", "1a", 0.1258, 0.6387, 0.9749], ["C", "1a", 0.1867, 0.7899, 0.2411], ["C", "1a", 0.1947, 0.9029, 0.0395], ["C", "1a", 0.2581, 0.7639, 0.9319], ["C", "1a", 0.334, 0.0187, -0.0057], ["C", "1a", 0.5188, 0.4382, 0.7198], ["C", "1a", 0.5217, 0.1491, 0.3185], ["C", "1a", 0.5805, 0.9854, 0.4488], ["C", "1a", 0.6122, 0.287, 0.269], ["C", "1a", 0.7008, 0.4265, 0.7742], ["C", "1a", 0.7345, 0.9612, 0.5268], ["C", "1a", 0.7715, 0.2667, 0.3452], ["C", "1a", 0.8255, 0.5797, 0.1647], ["C", "1a", 0.8333, 0.0982, 0.4742], ["C", "1a", 0.8728, 0.4055, 0.3009], ["C", "1a", 0.8839, 0.8906, 0.0385], ["C", "1a", 0.9372, 0.1956, 0.9193], ["C", "1a", 0.9628, 0.6967, 0.1169], ["H", "1a", 0.0304, 0.5373, 0.8317], ["H", "1a", 0.0383, 0.9372, 0.6468], ["H", "1a", 0.1526, 0.8782, 0.3268], ["H", "1a", 0.1928, 0.4989, 0.0383], ["H", "1a", 0.2124, 0.1793, 0.5707], ["H", "1a", 0.2688, 0.834, 0.7871], ["H", "1a", 0.2913, 0.12, 0.0654], ["H", "1a", 0.3218, 0.7024, 0.2663], ["H", "1a", 0.3528, 0.0892, 0.85], ["H", "1a", 0.3952, 0.6872, 0.9633], ["H", "1a", 0.4003, 0.1692, 0.2571], ["H", "1a", 0.4653, 0.932, 0.0331], ["H", "1a", 0.4242, 0.3888, 0.8379], ["H", "1a", 0.4565, 0.5775, 0.6524], ["H", "1a", 0.5044, 0.8804, 0.4876], ["H", "1a", 0.5348, 0.3592, 0.6276], ["H", "1a", 0.5604, 0.413, 0.1721], ["H", "1a", 0.6888, 0.5029, 0.8681], ["H", "1a", 0.7426, 0.9365, 0.0126], ["H", "1a", 0.7835, 0.8381, 0.6307], ["H", "1a", 0.7987, 0.473, 0.6573], ["H", "1a", 0.935, 0.7096, 0.3883], ["O", "1a", 0.0237, 0.3077, 0.9038], ["O", "1a", 0.062, 0.6512, 0.815], ["O", "1a", 0.1316, 0.4879, 0.3628], ["O", "1a", 0.6889, 0.6322, 0.0856], ["O", "1a", 0.7735, 0.2385, 0.8618]], "relaxed_in": "r²SCAN+rVV10", "starting_structure": "a measured one from the Crystallography Open Database"}, "ground_state": {"method": "r²SCAN+rVV10", "program": "our DFT code", "energy_above_hull_meV_per_atom": 186, "magnetic_order": "none"}, "notes_on_the_results": {"notes": ["The remaining notes are on the crystal's structure and ground state.", "Its volume ends 8% smaller and its cell's c ends 6% shorter than in the measured structure from which it began. The calculation leaves out thermal and zero-point expansion."]}, "run_times": {"this_property": ["Our DFT code, r²SCAN+rVV10 single point with density of states (50 atoms, 4×4×4 k-mesh, 8×8×8 k-mesh for the density of states): 5.1 min on 16 vCPUs (Intel Xeon)."]}}